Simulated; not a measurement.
{"formula": "Ag2ZnGa3", "space_group": "C2/m", "property": "relaxed structure and formation energy", "method": {"name": "r²SCAN", "program": "dft", "known_error": "On alloys and other crystals with few anions or none in our tests, it missed measured formation enthalpies by 0.05 eV per atom and volumes by 1.5% on average. Its competing phases and elements may have used any of our builds. Put on one zero, their energies agreed within 0.13 meV per atom in nine of ten, but about one magnetic run in fifty ended in another state."}, "notes": ["A learned potential took the relaxation's first steps, and DFT finished it. No distortion of lower symmetry was looked for, except any that an order of spins or orbitals brings, so the crystal may be unstable against one.", "The hull is built from a list of measured and predicted phases of these elements, in the same method. Most of those were relaxed by a learned potential and then loosely by DFT, which in a few left the potential's cell as it was.", "In our tests the cohesive energies of 22 transition metals missed by 0.4 eV per atom on average, and a compound carries its elements' errors in proportion.", "The states at the Fermi level are averaged over about 0.1 eV.", "A label such as Ag1 counts that element's sites, in the structure's order.", "The formation energy is relative to fcc Ag, hcp Zn and α-Ga.", "Our list of phases has no other structure of this formula, so none was compared."], "structure": {"cell": {"a": 5.212, "b": 8.938, "c": 8.799, "beta": 101.57}, "sites": [["Ag", "2a", 0, 0, 0], ["Ag", "2d", 0, 0.5, 0.5], ["Ag", "4g", 0, 0.3347, 0], ["Zn", "4h", 0, 0.1665, 0.5], ["Ga", "4i", 0.2445, 0, 0.7456], ["Ga", "8j", 0.2503, 0.1689, 0.2539]], "relaxed_in": "r²SCAN", "before_relaxation": {"source": "a calculated one from the Alexandria database", "space_group": "C2/m", "cell": {"a": 5.31, "b": 9.221, "c": 8.795, "beta": 101.76}, "sites": [["Ag", "2a", 0, 0, 0], ["Ag", "2d", 0, 0.5, 0.5], ["Ag", "4g", 0, 0.3352, 0], ["Zn", "4h", 0, 0.1672, 0.5], ["Ga", "4i", 0.2458, 0, 0.7447], ["Ga", "8j", 0.2489, 0.1679, 0.254]]}}, "values": {"formation_energy_eV_per_atom": 0.055, "energy_above_hull_meV_per_atom": 78, "cohesive_energy_eV_per_atom": 2.57, "band_gap_eV": 0.0, "states_at_fermi_level_per_eV_per_atom": 0.29, "unenhanced_sommerfeld_coefficient_mJ_per_K2_per_mol_of_atoms": 0.67, "density_g_per_cm3": 8.11, "volume_Å3_per_atom": 16.73, "magnetic_order": "none", "dimensions_of_bonding": 3, "is_polar": false, "nearest_neighbours_Å": {"Zn–Ga": 2.72, "Ag–Ga": 2.74}, "neighbours": {"Ag1": "6 Ga at 2.79 Å and 6 Ag (2 at 2.99 and 4 at 3.00 Å) [cuboctahedron]", "Ag2": "6 Ga (4 at 2.74 and 2 at 2.76 Å) and 6 Zn (2 at 2.98 and 4 at 3.00 Å) [cuboctahedron]", "Ag3": "6 Ga (2 at 2.78, 2 at 2.79 and 2 at 2.80 Å) and 6 Ag at 2.96 to 3.01 Å [cuboctahedron]", "Zn": "6 Ga (4 at 2.72 and 2 at 2.74 Å), 3 Zn (1 at 2.98 and 2 at 3.00 Å) and 3 Ag (1 at 2.98 and 2 at 3.00 Å) [cuboctahedron]", "Ga1": "2 Zn at 2.72 Å, 4 Ag (1 at 2.76 and 3 at 2.79 Å) and 6 Ga (2 at 2.96, 2 at 2.99 and 2 at 3.03 Å) [cuboctahedron]", "Ga2": "2 Zn at 2.72 and 2.74 Å, 4 Ag at 2.74 to 2.80 Å and 6 Ga at 2.96 to 3.03 Å [cuboctahedron]"}, "lowest_mixture_of_other_formulas": [{"formula": "Ga", "share_of_atoms": 0.439}, {"formula": "Ag4ZnGa", "space_group": "Pnma", "share_of_atoms": 0.364, "formation_energy_eV_per_atom": -0.036, "structure_is_from": "Alexandria"}, {"formula": "Ag6Zn7", "space_group": "R-3m", "share_of_atoms": 0.197, "formation_energy_eV_per_atom": -0.052, "structure_is_from": "Alexandria"}], "energy_above_that_mixture_meV_per_atom": 78}, "notes_on_the_results": {"notes": ["No lower state came from starting with parallel spins."]}, "run_times": {"relaxation_and_ground_state": ["The learned potential PET-MAD, first guess at the structure, which DFT may not use (12 atoms): 12 s on 4 vCPUs (AMD EPYC).", "r²SCAN single point, 2 runs (12 atoms): 14 s (168 k-points, light settings) and 17 s (48 k-points, spin-polarised) on 4 vCPUs (AMD EPYC).", "r²SCAN single point, 3 runs (12 atoms): from 9 s (168 k-points, spin-polarised, light settings) to 13 s (480 k-points) on 16 vCPUs (AMD EPYC), summing to 32 s.", "r²SCAN relaxation, 2 runs (12 atoms): 21 s (245 k-points, 9 steps) and 25 s (480 k-points, 5 steps) on 16 vCPUs (AMD EPYC).", "r²SCAN single point with band energies (12 atoms, 288 k-points, bands at 358 k-points): 24 s on 16 vCPUs (AMD EPYC).", "Together these used 30 vCPU-minutes."]}}